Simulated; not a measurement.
{"formula": "Cu2TaF8", "space_group": "P-3m1", "property": "Bader charges", "method": {"name": "r²SCAN+U (U = 3 eV on Cu), with Bader's analysis of the density", "program": "our DFT code", "known_error": "In our tests on over 100 crystals, our DFT code's and VASP's mean charges of an element differed by 0.01 e in the median, and by about 0.3 e at most, in perchlorates, where our DFT code's match a calculation with all the electrons."}, "notes": ["Sites are numbered by element in the order of the structure's list, and are given only where an element's atoms differ by 0.05 e or more.", "A Bader charge is not an oxidation state: in a salt it's usually smaller, and in an alloy it also counts how the atoms share the space.", "Our own script averages the atoms' charges, and gives any maximum of the density on a bond between two like atoms of a non-metal or metalloid to those atoms.", "Electrons between the atoms, as in an electride, count as an atom's unless the density has a maximum there.", "The values leave out spin–orbit coupling.", "The remaining notes are on the crystal's structure and ground state.", "r²SCAN+U can choose the wrong magnetic order, or give one to a crystal that really has none."], "caution": "The crystal's structure or ground state is in some doubt; see the notes after the results.", "values": {"mean_charges_e": {"Cu": 1.17, "Ta": 3.28, "F": -0.7}, "charges_of_unlike_sites_e": {"F1": -0.75, "F2": -0.69}, "mean_basin_volumes_Å3": {"Cu": 12.8, "Ta": 8.6, "F": 13.9}}, "structure": {"cell": {"a": 6.486, "c": 3.989}, "sites": [["Cu", "2d", "1/3", "2/3", 0.2682], ["Ta", "1a", 0, 0, 0], ["F", "2d", "1/3", "2/3", 0.7669], ["F", "6i", 0.1431, 0.8569, 0.2557]], "relaxed_in": "r²SCAN+U (U = 3 eV on Cu)", "starting_structure": "a calculated one from the Alexandria database"}, "ground_state": {"method": "r²SCAN+U", "program": "our DFT code", "energy_above_hull_meV_per_atom": 141, "magnetic_order": "ferromagnetic", "kind_of_order_is_decided_in_this_method": false}, "notes_on_the_results": {"notes": ["The remaining notes are on the crystal's structure and ground state.", "The lowest calculated mixture of competing phases rests on the fitted energy of Cu, with which that metal's compounds are usually off by 0.1 eV for each of its atoms, and seldom by over 0.3. Alloys and other metal-rich compounds of Cu are left out in r²SCAN+U, and one of them might lower the mixture.", "The magnetic order is undecided, since the lowest states are too close to rank with confidence.", "The Cu ions lie on a symmetry axis and, by a rough count from the net moment, may have their d level partly filled, and no run started from a Jahn–Teller distortion that alternates from ion to ion. So r²SCAN+U could have missed a gap that needs such a distortion, or an order of the orbitals or charges.", "The ground state's Fermi level lies about 0.6 eV above a gap of about 1.2 eV, with 1 electron between them for every 11 atoms, and about 0.5 eV below a gap of about 0.7 eV, with 1 hole between them for every 11 atoms.", "The crystal comes out as a metal with its U, which suits insulators: a U favours moments, and an order of charges or orbitals that would open a gap can be missed."]}, "run_times": {"this_property": ["Our DFT code, r²SCAN+U single point with Bader charges (11 atoms, 832 k-points, spin-polarised): 21 s on 16 vCPUs (AMD EPYC)."]}}